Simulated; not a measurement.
{"formula": "KAlSi3O8", "space_group": "P-1", "property": "band gap under pressure", "method": {"name": "r²SCAN, from cells of slightly less and more volume with the shape and atoms relaxed, at 0 K", "program": "dft", "known_error": "In our tests of r²SCAN on nine mostly stiff crystals without moments, the gap's dE/d ln V was on average 1.0 eV from the measured one and its dE/dP 7 meV per GPa, though a soft crystal's error per GPa can be many times that."}, "notes": ["The remaining notes are on the crystal's structure and ground state.", "The gap in r²SCAN is typically 20 to 30% too narrow, by our tests."], "values": {"gap_slope_with_pressure_meV_per_GPa": 52.4, "gap_slope_with_log_volume_eV": -3.1, "least_direct_gap_slope_with_log_volume_eV": -3.29, "hydrostatic_bulk_modulus_GPa": 59.2}, "measured": ["Measured: bulk modulus 60 GPa (microcline, single crystal, high-pressure X-ray diffraction).", "Measured: bulk modulus 57.8 GPa (microcline, literature value used as rock-model input)."], "structure": {"cell": {"a": 7.244, "b": 7.635, "c": 7.938, "alpha": 113.02, "beta": 104.31, "gamma": 103.66}, "sites": [["K", "2i", 0.135, 0.2891, 0.2728], ["Al", "2i", 0.2171, 0.823, 0.1981], ["Si", "2i", 0.2325, 0.1901, 0.8303], ["Si", "2i", 0.3398, 0.5905, 0.8313], ["Si", "2i", 0.3507, 0.8196, 0.5912], ["O", "2i", 0.0174, 0.144, 0.8558], ["O", "2i", 0.2204, 0.6742, 0.9687], ["O", "2i", 0.241, 0.9744, 0.6901], ["O", "2i", 0.2511, 0.715, 0.3547], ["O", "2i", 0.2703, 0.3421, 0.7342], ["O", "2i", 0.2848, 0.6292, 0.6407], ["O", "2i", 0.4048, 0.069, 0.314], ["O", "2i", 0.4119, 0.3016, 0.0508]], "relaxed_in": "r²SCAN", "starting_structure": "a calculated one from the Materials Project"}, "ground_state": {"method": "r²SCAN", "program": "dft", "energy_above_hull_meV_per_atom": 0, "band_gap_eV": 5.69, "magnetic_order": "none"}, "notes_on_the_results": {"notes": ["With 2% less and more volume (steps of 0.02 in ln V), and the shape and atoms relaxed, the pressure changes by +1.25 and −1.12 GPa, which is a bulk modulus of 59.2 GPa. Each 1% of volume changes a by 0.24%, b by 0.25% and c by 0.26%, and the angles too.", "The r²SCAN gap changes by +59 meV when squeezed and by −66 meV when stretched, so dE/d ln V is −3.10 eV and dE/dP is 52.4 meV per GPa.", "The least direct gap changes by +63 meV when squeezed and by −69 meV when stretched, so its dE/d ln V is −3.29 eV and its dE/dP is 55.6 meV per GPa."]}, "run_times": {"this_property": ["r²SCAN relaxation in a fixed cell, 11 runs (26 atoms, 120 k-points): from 25 s (3 steps) to 53 s (5 steps) on 16 vCPUs (AMD EPYC), summing to 7.2 min.", "r²SCAN single point with band energies, 3 runs (26 atoms, 36 k-points): from 9 s (bands at 36 k-points) to 14 s (bands at 76 k-points) on 16 vCPUs (AMD EPYC), summing to 34 s.", "Together these used 2.1 vCPU-hours."]}}